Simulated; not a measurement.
{"formula": "Bi6TeO12", "space_group": "R-3", "property": "lattice thermal conductivity", "of": {"temperature_K": 300}, "method": {"name": "the phonons' Boltzmann equation with three-phonon, four-phonon and isotope scattering, and wave-like tunnelling between branches, on forces from r²SCAN+rVV10", "program": "The DFT code, phono3py 4.13 and FourPhonon 1.3, with our own scripts for the force constants", "known_error": "In our test of r²SCAN near 300 K on 44 crystals that are bonded in three dimensions, it lay typically 13% above single crystals' measured values and 50% above polycrystals', and one in ten was off by a factor of 2."}, "notes": ["The crystal is taken as perfectly ordered, and any mixing of its elements on one kind of site, as in a solid solution, would usually lower the conductivity, and greatly if their masses differ widely.", "The conductivity is a mean over directions, for the perfect lattice as it is at 0 K, whether or not that survives to this temperature.", "The force constants were fitted to the forces in 74 randomly displaced supercells, with Born charges found by perturbation theory with r²SCAN.", "The strongest bonds set the cubic forces' share, which says little of a loosely held atom.", "The carriers' medians are weighted by the heat that each mode carries, and that of the free path needn't be the product of the other two. These medians follow whichever modes still carry the heat, so more scattering can raise them.", "Branches are counted from the lowest at each wavevector.", "The phonons' mesh has 375 wavevectors, and a listed mode's share of the heat is that of all its equivalent wavevectors together. The modes nearest Γ also stand for the longer waves that the mesh misses, so their shares, and those of the lowest frequencies, depend on the mesh.", "Tunnelling between branches is in the conductivity, and is left out of the shares of the heat and of the medians.", "The grains' walls are taken to scatter every phonon. The values by axis within one grain have the bulk crystal's tunnelling.", "Wavevectors q are in the reciprocal axes of the conventional cell. After ≡ comes the shortest equivalent one.", "The vibrations are calculated without spin–orbit coupling, which can shift them with such heavy atoms.", "The remaining notes are on the crystal's structure and ground state.", "Without spin–orbit coupling, a wide gap in r²SCAN+rVV10 of an oxide of Bi is typically within about 10% of the measured edge of absorption.", "With spin–orbit coupling a gap in r²SCAN+rVV10 is usually too narrow, so it needn't be nearer the real one than the gap without."], "structure": {"cell": {"a": 10.41, "c": 9.317}, "sites": [["Bi", "18f", 0.0465, 0.2393, 0.6558], ["Te", "3a", 0, 0, 0], ["O", "18f", 0.0428, 0.172, 0.8845], ["O", "18f", 0.039, 0.2019, 0.3902]], "relaxed_in": "r²SCAN+rVV10", "starting_structure": "a calculated one from the Open Quantum Materials Database"}, "values": {"conductivity_W_per_m_K": 2.4, "conductivity_by_axis_W_per_m_K": {"a": 1.9, "b": 1.9, "c": 3.4}, "isotopically_pure_conductivity_W_per_m_K": 2.4, "conductivity_in_100_nm_grains_W_per_m_K": 1.9, "conductivity_by_axis_within_one_100_nm_grain_W_per_m_K": {"a": 1.5, "b": 1.5, "c": 2.7}, "frequency_below_which_heat_is_carried_in_100_nm_grains_cm-1": {"50%": 42, "90%": 158}, "percent_of_heat_by_the_lowest_three_branches_in_100_nm_grains": 70, "lattice_thermal_diffusivity_mm2_per_s": 1.1, "isochoric_heat_capacity_MJ_per_m3_K": 2.26, "heat_carriers": {"median_free_path_nm": 23, "median_speed_km_per_s": 2.0, "median_lifetime_ps": 9.9, "percent_of_heat_capacity_that_carries_half_the_heat": 0.96}, "frequency_below_which_heat_is_carried_cm-1": {"50%": 38, "90%": 120}, "percent_of_heat_by_frequency_cm-1": {"0 to 50": 70, "50 to 100": 18, "100 to 150": 4, "150 to 200": 1, "200 to 250": 1, "250 to 300": 1, "over 300": 4}, "percent_of_heat_by_branch": {"1": 31, "2": 26, "3": 21, "4": 3, "5": 1, "6": 1, "7 to 57": 18}, "modes_that_carry_the_most_heat": [{"branch": 2, "at": "q = (1/5, 0, 0)", "equivalent_wavevectors": 6, "frequency_cm-1": 14, "speed_km_per_s": 2.3, "lifetime_ps": 46, "percent_of_heat": 4.8}, {"branch": 3, "at": "q = (1/5, 0, 0)", "equivalent_wavevectors": 6, "frequency_cm-1": 26, "speed_km_per_s": 3.3, "lifetime_ps": 21, "percent_of_heat": 4.5}, {"branch": 1, "at": "q = (1/5, 0, 0)", "equivalent_wavevectors": 6, "frequency_cm-1": 10, "speed_km_per_s": 2.0, "lifetime_ps": 55, "percent_of_heat": 4.5}, {"branch": 3, "at": "q = (0, 1/5, 1/5)", "equivalent_wavevectors": 6, "frequency_cm-1": 39, "speed_km_per_s": 4.2, "lifetime_ps": 10, "percent_of_heat": 3.1}, {"branch": 1, "at": "q = (0, 1/5, 1/5)", "equivalent_wavevectors": 6, "frequency_cm-1": 20, "speed_km_per_s": 2.5, "lifetime_ps": 28, "percent_of_heat": 3.0}, {"branch": 3, "at": "q = (1/5, 0, 1/5)", "equivalent_wavevectors": 6, "frequency_cm-1": 41, "speed_km_per_s": 3.9, "lifetime_ps": 9.8, "percent_of_heat": 2.6}, {"branch": 3, "at": "q = (0, 0, 1/5)", "equivalent_wavevectors": 2, "frequency_cm-1": 35, "speed_km_per_s": 4.7, "lifetime_ps": 15, "percent_of_heat": 2.3}, {"branch": 2, "at": "q = (1/5, 0, 1/5)", "equivalent_wavevectors": 6, "frequency_cm-1": 24, "speed_km_per_s": 2.2, "lifetime_ps": 26, "percent_of_heat": 2.2}], "heat_capacity_weighted_anharmonic_linewidth_percent_of_frequency": 3.6, "cubic_forces_at_classical_thermal_displacements_percent_of_harmonic": 16, "four_phonon_percent_of_heat_carrying_phonons_scattering": 10, "tunnelling_percent_of_conductivity": 16}, "ground_state": {"method": "r²SCAN+rVV10", "program": "dft", "energy_above_hull_meV_per_atom": 17, "magnetic_order": "none"}, "notes_on_the_results": {"notes": ["The conductivity would be 9% higher without four-phonon scattering, and 1% higher in the relaxation-time approximation.", "Our own correction for the longest sound waves, which phono3py's mesh samples poorly, gives 12% of the conductivity.", "Tunnelling isn't calculated again for the mean values without four-phonon scattering, with one isotope of each element and in grains, but is held at 0.39 W/(m K).", "By the fitted force constants, the lowest optical mode at Γ is 70 cm⁻¹, moving the atoms mostly perpendicular to c, with 96% of its kinetic energy on Bi; and the lowest mode of the waves that double the cell, at q = (0, 1/2, 1) ≡ (1/2, 1/2, 0), is 36 cm⁻¹, with 78% of its kinetic energy on Bi and 12% on O. Under 40 cm⁻¹ the fit can be off by tens of cm⁻¹, and can hide a weak instability.", "A separate calculation of its harmonic spectrum, by frozen waves, found no imaginary mode at its own wavevectors."]}, "run_times": {"this_property": ["Drawing of randomly displaced supercells: 2 s on 4 vCPUs (AMD EPYC).", "r²SCAN+rVV10 single point, 78 runs: from 6 s (57 atoms, 4 k-points) to 32 s (95 atoms, 2×2×2 k-mesh) on 16 vCPUs (AMD EPYC), summing to 20 min.", "r²SCAN DFPT permittivity and Born charges with their ground state (19 atoms, 54 k-points, further k-points of its own for the field's response): 12 s on 16 vCPUs (AMD EPYC).", "phono3py and FourPhonon, phonon Boltzmann transport with three-phonon scattering and randomly sampled four-phonon processes, after a fit of force constants to given forces (19 atoms, 375 three-phonon q-points): 3.4 min on 16 vCPUs (AMD EPYC).", "Together these used 6.2 vCPU-hours."]}}